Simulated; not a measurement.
{"formula": "CsNpSe2", "space_group": "P6_3/mmc", "property": "orbital make-up of the electronic states", "method": {"name": "r²SCAN+rVV10, with Löwdin's projections of the states", "program": "our DFT code", "known_error": "In our tests on 61 crystals, our DFT code and VASP agreed within 0.05 eV on a centre and 1 point on a share nine times in ten, but another choice of orbitals often changes a share by 10 to 60% of itself, and typically moves a centre by 0.1 eV, or by 0.3 for an early metal's d and 0.7 for a metal's p."}, "notes": ["Our DFT code projects the states on free atoms' orbitals, made orthogonal by Löwdin's method, and our own script averages over energy, so counts and shares are approximate.", "A shell's centre is the mean energy of the middle 80% of its filled states, over all its element's atoms, and its marks are the means around their 10% and 90% points. Its count includes its share of the bonds, so a formally empty shell has one too.", "Energies are from the valence-band top, and states are counted down to −12 eV, or −17 for Cs 5p, Np 6d and Se 4p. A shell may have gaps between its marks, so its centre is a mean and needn't be a level. Weight in a distant band can pull a mark far out, and the centre too.", "In reality the 5f states of Np are much changed by spin–orbit coupling and by correlation, which are left out, so their figures are only a rough guide.", "The shares of the highest filled and the lowest empty state are means over any states that are degenerate with them. Those within 0.3 eV can differ, since a flatter band nearby can outweigh that state.", "The rest of the states lies in shells that aren't named, such as most elements' outer s, or in no orbital, as between the atoms. Most metals' empty p shells aren't projected on, so their neighbours' counts and shares take in part of that weight.", "The empty d shell of Cs isn't projected on, so the other atoms' shares take in part of that weight.", "The d shell of Np is wide enough to take in part of the neighbours' states, so its weight in the filled states can be too high.", "These states are calculated without spin–orbit coupling, which would split Cs 5p and Se 4p, and could mix or swap the make-up of the band edges.", "The remaining notes are on the crystal's structure and ground state.", "A partly filled 5f shell has several states in r²SCAN, and a calculation can end in one that is up to 0.1 eV per atom above the lowest, with another gap and another ranking of the magnetic orders.", "The ground state's moments on neptunium are the spins alone, without the orbital moments that spin–orbit coupling brings. The real moments on neptunium, and their order, may be quite different, or they may vanish.", "r²SCAN puts the filled 5f levels of neptunium too high and the empty ones too low, so the real gap may be much wider than r²SCAN's.", "The ground state's two gaps alone don't show whether spin–orbit coupling has inverted the bands.", "With spin–orbit coupling a gap in r²SCAN+rVV10 is usually too narrow, unless the bands are inverted, so it needn't be nearer the real one than the gap without.", "r²SCAN+rVV10 can choose the wrong magnetic order, or give one to a crystal that really has none."], "caution": "The crystal's structure or ground state is in some doubt; see the notes after the results.", "structure": {"cell": {"a": 4.336, "c": 16.654}, "sites": [["Cs", "2c", "1/3", "2/3", 0.25], ["Np", "2a", 0, 0, 0], ["Se", "4f", "1/3", "2/3", 0.5956]], "relaxed_in": "r²SCAN+rVV10", "starting_structure": "a calculated one from the Alexandria database"}, "values": {"filled_shells": {"Cs 5p": {"electrons_per_atom": 6.0, "centre_eV": -9.61, "lower_mark_eV": -10.0, "upper_mark_eV": -9.4}, "Np 6d": {"electrons_per_atom": 1.9, "centre_eV": null, "lower_mark_eV": null, "upper_mark_eV": -2.3}, "Np 5f": {"electrons_per_atom": 4.2, "centre_eV": -0.72, "lower_mark_eV": -1.9, "upper_mark_eV": -0.3}, "Se 4p": {"electrons_per_atom": 4.8, "centre_eV": -2.86, "lower_mark_eV": -3.9, "upper_mark_eV": -2.1}}, "shares_within_0.3_eV_of_the_valence_band_top_percent": {"Np 5f": 78, "Se 4p": 17, "Np 6d": 3, "the rest": 2}, "shares_within_0.3_eV_of_the_conduction_band_bottom_percent": {"Np 6d": 61, "Np 5f": 10, "Se 4p": 7, "the rest": 22}, "shares_of_the_highest_filled_state_percent": {"Np 5f": 72, "Se 4p": 26, "the rest": 1}, "shares_of_the_lowest_empty_state_percent": {"Np 6d": 69, "Se 4p": 6, "the rest": 25}, "other_spins_edge_below_the_valence_band_top_eV": 1.85, "other_spins_edge_above_the_conduction_band_bottom_eV": 0.42, "top_and_bottom_have_opposite_spins": false}, "ground_state": {"method": "r²SCAN+rVV10", "program": "our DFT code", "energy_above_hull_meV_per_atom": 0, "magnetic_order": "ferromagnetic", "kind_of_order_is_decided_in_this_method": false}, "notes_on_the_results": {"notes": ["Part of Np 6d lies far down, among the s bands, which pull its lower mark down to −12.9 eV, and can pull its centre too, which comes out at −4.25 eV, so neither is given as a value.", "The highest energy at which Cs 5p holds most of the states is −9.28 eV, and the next band begins 4.70 eV above that.", "The remaining notes are on the crystal's structure and ground state.", "The magnetic order is undecided, since the lowest states are too close to rank with confidence.", "The gap depends on the order: in r²SCAN+rVV10 and on the same k-points, another state, with opposed spins and no net moment, has a gap that is 0.16 eV wider.", "A distortion to a lower symmetry shifts atoms by up to 0.01 Å, which is averaged out in the structure that is given."]}, "run_times": {"this_property": ["Our DFT code, r²SCAN+rVV10 single point with density of states (8 atoms, 192 k-points, 900-point k-mesh for the density of states, spin-polarised): 3.1 min on 16 vCPUs (Intel Xeon)."]}}